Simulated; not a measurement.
{"formula": "Ge3F8", "space_group": "P2_1/c", "property": "large polarons", "method": {"name": "r²SCAN+rVV10, by Fröhlich's model and Feynman's solution of it, from the band masses, the Born charges and the vibrations at Γ, with the response to a field in r²SCAN", "program": "dft", "known_error": "In our tests on six simple semiconductors and halides, the electrons' coupling lay within 20% of the value that follows from measurements in five (listed by Devreese, arXiv:cond-mat/0004497) and was half of it in CuCl (whose measured phonon we took from memory), and holes, edges of d or f bands and compounds of Pb, Bi or Po weren't tested."}, "notes": ["Masses are in electron masses, at the polar phonons' energy from each band edge, and α is the Fröhlich coupling. The model leaves out short-range forces, which can trap a carrier whatever its α.", "Here k is in the reciprocal vectors of the cell that is given.", "The remaining notes are on the crystal's structure and ground state.", "The gap of a halide in r²SCAN+rVV10 is typically 25 to 35% too narrow, by our tests."], "caution": "Some of these results are doubtful; see the notes after them.", "values": {"electron_frohlich_coupling": null, "electron_polaron_binding_meV": null, "electron_polaron_mass_m_e": null, "hole_frohlich_coupling": 9.37, "hole_polaron_binding_meV": null, "hole_polaron_mass_m_e": null, "mean_longitudinal_polar_phonon_meV": 44}, "structure": {"cell": {"a": 4.86, "b": 5.038, "c": 12.606, "beta": 111.89}, "sites": [["Ge", "2a", 0, 0, 0], ["Ge", "4e", 0.3748, 0.0926, 0.3317], ["F", "4e", 0.0159, 0.5602, 0.3623], ["F", "4e", 0.219, 0.6952, 0.0584], ["F", "4e", 0.3317, 0.1867, 0.0375], ["F", "4e", 0.4127, 0.0799, 0.752]], "relaxed_in": "r²SCAN+rVV10", "starting_structure": "a calculated one from the Materials Project"}, "ground_state": {"method": "r²SCAN+rVV10", "program": "dft", "energy_above_hull_meV_per_atom": 0, "magnetic_order": "none"}, "notes_on_the_results": {"notes": ["ε∞ is 2.75 and ε₀ is 19.2, and 1/ε∞ − 1/ε₀, as a mean over directions, is 0.302. The longitudinal polar modes that screen most lie between 17 and 83 meV. One mean stands for them only roughly.", "Electrons, at a point near k = (0.34, 0, −0.58): the conductivity mass is 0.90, and α uses ⟨√m⟩² = 1.0. Summed over the polar modes, α is 5.52, and with a mean phonon of 44 meV the length √(ħ/2mω) is 9.4 Å. The polaron is bound by 265 meV, and its mass is 7.6. With the band's anisotropy, the coupling is taken to add to the polaron's mass as α = 6.31 would in a round band. By direction and band, the masses run from about 0.55 to 2.5 or more, so one mass stands for them only roughly. The polaron's binding and mass are unsure, since so strongly coupled a carrier may well trap itself and hop, which a large polaron's model doesn't describe. None of these numbers for the electrons counts as a value, since in r²SCAN+rVV10 another valley at a point near k = (0, 0.29, 0), or a flat stretch of the band, lies within 0.05 eV of their edge, and the model leaves that out.", "Holes, at a point near k = (0.34, 0, −0.74): the conductivity mass is 2.6, and α uses ⟨√m⟩² = 2.9. Summed over the polar modes, α is 9.37, and with a mean phonon of 44 meV the length √(ħ/2mω) is 5.5 Å. The polaron is bound by 532 meV, and its mass is 330. By direction and band, the masses run from about 2.1 to 7.3 or more, so one mass stands for them only roughly. The polaron's binding and mass count as no value, since so strongly coupled a carrier may well trap itself and hop, which a large polaron's model doesn't describe."]}, "run_times": {"this_property": ["r²SCAN+rVV10 finite-difference Γ-point phonons with their ground state (22 atoms, 32 k-points): 95 s on 16 vCPUs (AMD EPYC).", "r²SCAN DFPT permittivity and Born charges with their ground state (22 atoms, 32 k-points, further k-points of its own for the field's response): 14 s on 16 vCPUs (AMD EPYC).", "r²SCAN+rVV10 single point with band energies, 2 runs (22 atoms, 32 k-points): 15 s (bands at 393 k-points) and 15 s (bands at 197 k-points) on 16 vCPUs (AMD EPYC).", "r²SCAN+rVV10 single point with band energies, 4 runs (22 atoms, 32 k-points): from 13 s (bands at 1 k-point) to 17 s (bands at 10 k-points) on 4 vCPUs, summing to 57 s.", "Together these used 41 vCPU-minutes."]}}